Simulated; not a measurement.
{"formula": "HfZrRh2", "space_group": "Amm2", "property": "optical response and colour of a metal", "method": {"name": "r²SCAN", "program": "dft", "known_error": "In our tests on 21 metals, its reflectance near 633 nm missed the measured one by 4 percentage points in the median, but by 19 to 28 in copper, TiN and AuAl₂, and in an earlier test by 38 in VN."}, "notes": ["The spectrum is that of independent particles, without local fields or spin–orbit coupling. The free electrons' damping isn't calculated, but taken as 0.1 eV. The transitions between bands are smeared by 0.1 eV, and their lifetimes, which would smooth peaks and dips, are left out.", "A reflectance is a flat surface's at normal incidence, and the colour is that of its mirror reflection in daylight. They and ε are means over polarisations. The film is free-standing and has that mean ε, and the sunlight is AM1.5G. The sphere is far smaller than the wavelength, and a value for a range is a mean over photon energy.", "The lowest plasmon is taken as the first energy at which ε₁ rises through zero with an ε₂ under 2, or under 5 if that zero is sharp. The strongest peak of energy loss can lie far higher. Over 8 eV ε₁ often grazes zero, so the plasmon can be many eV wide, and another zero could have counted. Its energy hasn't been tested against measurement."], "caution": "The crystal's structure or ground state is in some doubt; see the notes after the results.", "structure": {"cell": {"a": 4.462, "b": 3.177, "c": 10.025}, "sites": [["Hf", "2a", 0, 0, 0], ["Zr", "2b", 0.5, 0, 0.2815], ["Rh", "2a", 0, 0, 0.7324], ["Rh", "2b", 0.5, 0, 0.5463]], "relaxed_in": "r²SCAN", "starting_structure": "a calculated one from the Open Quantum Materials Database"}, "values": {"unscreened_plasma_energy_of_free_electrons_eV": 4.28, "least_unscreened_plasma_energy_over_polarisations_eV": 3.34, "polarisation_of_plasmon_and_onset": "along a", "lowest_plasmon_eV": 13.85, "interband_onset_eV": null, "reflectance_percent": {"450 nm": 50, "550 nm": 51, "633 nm": 56, "650 nm": 56}, "permittivity_at_633_nm": {"ε1": 1.3, "ε2": 25}, "interband_ε2": {"0.5 eV": 72, "0.75 eV": 43, "1 eV": 26, "1.25 eV": 19, "1.5 eV": 20, "2 eV": 23, "3 eV": 15, "5 eV": 13}, "colour_CIELAB": {"L*": 77, "a*": 1, "b*": 2, "C*": 2}, "sunlight_absorbed_by_an_opaque_piece_percent": 43, "daylight_through_a_10_nm_film_percent": 22, "width_of_hyperbolic_range_eV": 0.0, "absorption_of_a_small_sphere_in_water_um2_per_um3": {"400 to 700 nm": 13, "700 to 1350 nm": 5.6}, "mean_interband_ε2_from_800_to_2500_nm": 32}, "ground_state": {"method": "r²SCAN", "program": "dft", "energy_above_hull_meV_per_atom": 54, "magnetic_order": "none"}, "notes_on_the_results": {"notes": ["The free electrons' plasma energy is 4.28 eV (5.0 along a, 4.3 along b and 3.3 along c). The plasmon is given for light polarised along a, where the crystal conducts best. That polarisation's ε₁ first rises through zero at 1.37 eV, but with an ε₂ of 16 that is too damped to count as a plasmon. The lowest zero that is sharp, or has little loss, is the plasmon at 13.85 eV.", "Up to 8 eV, the mean ε₂ of the transitions between bands has a local peak of 27 at 1.9 eV. For light polarised along a, the ε₂ of the transitions between bands is already over 1 at 0.3 eV, the lowest energy that is looked at, so no onset is given. A clear window, in which it stays under 1 just above the plasmon, is looked for only where the plasmon lies under 5 eV.", "At 633 nm, by axis, ε is 5.4 + 20i along a, −1.9 + 23i along b and 0.34 + 32i along c. Depending on the polarisation, it reflects 50% along a, 58% along b and 61% along c, a contrast of 11 points.", "The absorption of a small sphere of it in water has no strong, clear peak between 0.5 and 5 eV, but rises to 40 μm² per μm³ by 5 eV. The sphere's plasmon needs ε₁ near −3.5 and a small ε₂.", "From 0.64 eV to 1.59 eV, ε₁ is negative for one polarisation and positive for another, and that is the widest of several such stretches. But to count as hyperbolic it has to be larger in size than ε₂ in both, and no such range is 0.05 eV wide. Within that stretch it comes nearest at 1.21 eV, where ε is −8.3 + 18i along a, −13 + 22i along b and 13 + 23i along c.", "The remaining notes are on the crystal's structure and ground state.", "The crystal lies 54 meV per atom above another structure of this formula, one from OQMD in space group Cmcm."]}, "run_times": {"this_property": ["r²SCAN single point with independent-particle optics (4 atoms, 900 k-points, 450-point k-mesh for the optics, 79 bands, k·p interpolation between the k-points): 83 s on 4 vCPUs (AMD EPYC)."]}}